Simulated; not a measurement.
{"material": "Re(0001) on GaPO₄(01−12) (berlinite structure)", "family": "metal films on oxides and halides", "design": {"metal": "Re(0001)", "substrate": "GaPO4(01-12)"}, "interface": "Re(0001) on GaPO₄(01−12) (berlinite structure)", "metal_structure": "hcp", "model": "A clean film on a clean face, at 0 K. It is strained to a common cell with at least six of its atoms to a layer, and never to a smaller one or a multiple of that, even where the two lattices match, so it usually meets the face at many different sites. The work of adhesion is the work to part them, or twice the metal's surface energy if that is less. The contact angle follows from it by the Young–Dupré equation.", "method": "r²SCAN+rVV10 with PAW at 450 eV, in the DFT code. The learned potential PET-MAD searched for the face's reconstruction and the film's placing, and DFT relaxed the lowest that it found, with the ceramic's lower half held and the film's outer layers rigid. There is no dipole correction. Each material's crystal and surface energy, and an insulator's band edges, were calculated once beforehand, and aren't among this design's timed runs.", "check_against_measurements": {"summary": "The work of adhesion was compared with published wetting, mostly read at second hand (Harding 1970, Ogino 1973, Li 1992, Gladkikh 2015, and others). Nearly all is of liquid drops, whose works were divided by 0.78, the median ratio of the liquids' measured tensions to the calculated surface energies. On 46 pairs, changes were 0.73 J/m² off, against 0.84 for predicting none, but changes of substrate alone were no better than predicting none, and Fe, Co and Ni on silica came out about 1 J/m² too low. So the least change is supported only for a change of metal. A single contact angle, fitted to all pairs, does better, at 0.60. Pairs that reacted in the laboratory were left out, though some are allowed here, such as Ti on MgO. The angle was not scored, and the height and the barrier are unchecked. Three pairs that were found later, on Y₂O₃ and BaTiO₃, were missed by 0.4 to 0.6 J/m², and leave those figures nearly as they are. Only 16 of the listed crystals were compared, so the rest are unchecked, as are films of Sb, Bi and compounds.", "properties": {"work of adhesion": {"bar": "missed, with an error in a change of 0.73 J/m² where at most 0.45 was allowed, and 73% of signs right where 80% were needed", "least_change_taken_as_resolved": "0.8 J/m²"}}, "failed": {"a work of adhesion's change between two substrates": "an error in a change of 0.68 J/m², against a bar of 0.45 and 0.60 for predicting no change"}}, "work_of_adhesion_J_per_m2": 1.54, "work_to_part_J_per_m2": 1.54, "work_to_part_before_sides_relax_J_per_m2": 3.51, "work_to_part_by_PET_MAD_J_per_m2": 1.42, "given_back_as_sides_relax_J_per_m2": {"film": 0.05, "ceramic": 1.92}, "contact_angle_degrees": 121, "metal_surface_energy_J_per_m2": 3.21, "ceramic_surface_energy_mean_of_both_faces_J_per_m2": 1.03, "first_layer_above_highest_ceramic_atom_angstrom": 1.78, "first_layer_to_nearest_ceramic_atom": {"Re–O": {"least_angstrom": 2.14, "mean_angstrom": 2.45, "film_atoms": 10, "film_atoms_near_the_least": 7, "near_means_within_angstrom": 0.35}, "Re–Ga": {"least_angstrom": 2.6, "mean_angstrom": 3.23, "film_atoms": 10, "film_atoms_near_the_least": 4, "near_means_within_angstrom": 0.35}, "Re–P": {"least_angstrom": 3.19, "mean_angstrom": 3.51, "film_atoms": 10, "film_atoms_near_the_least": 7, "near_means_within_angstrom": 0.35}}, "in_the_top_angstrom_of_a_cell_of_the_bare_face": "5 O", "area_angstrom2": 67.1, "film_principal_strains": [0.0163, 0.0069], "angle_as_laid_between_film_shortest_in_plane_bond_and_face_shortest_repeat_degrees": 29.8, "k_mesh": [5, 2, 1], "electron_barrier_with_HSE06_edges_eV": 2.94, "ceramic_HSE06_gap_on_its_mesh_eV": 6.73, "barrier_range_over_the_middle_atoms_eV": 0.49, "barrier_definition": "The bulk's HSE06 conduction edge, lined up on the electrostatic potential at the slab's middle atoms, less the slab's r²SCAN+rVV10 Fermi level. The range is the span of those atoms' line-ups. That span is between single sites of a thin, relaxed slab, and isn't the mean's error. In 173 test designs the innermost atoms alone moved the mean by at most about 0.25 eV.", "bulk_HSE06_and_r2SCAN_edges_seconds_on_16_CPUs": 39, "crystals": ["GaPO₄ is indexed in P3121, with a = 4.845 Å, c = 11.027 Å, as DFT relaxed it. It started from the Crystallography Open Database's entry 1518035, which PET-MAD relaxed first."], "structure_relaxed_by_PET_MAD": {"cell_angstrom": [[4.845, 0.0, 0.0], [0.0, 13.857, 0.0], [0.0, 0.0, 28.209]], "elements": ["O", "O", "O", "O", "Ga", "P", "O", "O", "Ga", "P", "O", "O", "P", "Ga", "O", "O", "O", "O", "O", "O", "O", "O", "Ga", "P", "O", "O", "Ga", "P", "O", "O", "P", "Ga", "O", "O", "O", "O", "O", "O", "O", "O", "Ga", "P", "O", "O", "Ga", "P", "O", "O", "P", "Ga", "O", "O", "O", "O", "Re", "Re", "Re", "Re", "Re", "Re", "Re", "Re", "Re", "Re", "Re", "Re", "Re", "Re", "Re", "Re", "Re", "Re", "Re", "Re", "Re", "Re", "Re", "Re", "Re", "Re", "Re", "Re", "Re", "Re", "Re", "Re", "Re", "Re", "Re", "Re", "Re", "Re", "Re", "Re"], "positions_angstrom": [[3.423, 12.635, 5.5], [2.491, 5.379, 5.709], [3.351, 7.735, 6.13], [0.711, 1.066, 6.092], [3.597, 4.092, 6.609], [2.58, 11.627, 6.325], [2.189, 10.275, 5.687], [2.703, 2.506, 6.592], [4.74, 13.369, 6.599], [2.809, 6.449, 6.788], [3.576, 11.097, 7.419], [0.46, 3.511, 6.568], [1.225, 2.236, 6.932], [3.256, 9.304, 7.031], [1.346, 12.3, 6.93], [3.885, 5.675, 7.597], [1.622, 6.862, 7.692], [3.688, 13.845, 8.04], [1.105, 1.915, 8.437], [3.729, 8.66, 8.71], [0.649, 10.251, 9.437], [3.189, 3.619, 9.442], [1.326, 6.473, 9.5], [3.752, 13.405, 9.506], [3.016, 12.082, 9.761], [0.376, 4.962, 9.894], [2.193, 2.157, 9.899], [4.608, 9.086, 9.899], [0.376, 13.209, 9.904], [2.948, 6.02, 10.258], [3.77, 4.733, 10.371], [1.323, 11.703, 10.266], [3.157, 0.676, 10.367], [0.654, 7.923, 10.287], [3.814, 9.525, 11.136], [1.226, 2.413, 11.45], [3.717, 4.209, 11.821], [1.353, 11.126, 12.033], [3.28, 12.552, 12.79], [-0.274, 6.9, 12.611], [3.636, 8.716, 12.755], [1.197, 1.924, 12.885], [0.442, 0.6, 13.011], [2.096, 7.799, 12.438], [-1.112, 4.137, 13.668], [2.255, 11.49, 13.196], [2.644, 1.741, 13.453], [0.353, 8.717, 14.004], [0.956, 7.403, 13.331], [3.722, 0.142, 13.931], [0.523, 3.02, 13.772], [2.911, 10.189, 13.794], [1.421, 12.092, 14.365], [1.521, 6.416, 14.377], [2.872, 4.457, 16.063], [5.272, 3.07, 16.061], [2.728, 7.19, 16.15], [5.242, 5.843, 16.106], [2.799, 10.003, 16.137], [5.16, 8.67, 16.162], [2.723, 12.738, 16.085], [5.254, 11.42, 16.162], [2.769, 15.568, 16.089], [5.218, 14.2, 16.195], [3.58, 5.858, 18.24], [6.006, 4.474, 18.198], [3.584, 8.637, 18.246], [5.997, 7.249, 18.228], [3.569, 11.412, 18.223], [6.004, 10.02, 18.226], [3.586, 14.191, 18.225], [6.015, 12.791, 18.257], [3.606, 3.099, 18.169], [6.031, 15.588, 18.221], [2.773, 4.487, 20.484], [5.196, 3.101, 20.484], [2.773, 7.258, 20.484], [5.196, 5.872, 20.484], [2.773, 10.03, 20.484], [5.196, 8.644, 20.484], [2.773, 12.801, 20.484], [5.196, 11.415, 20.484], [2.773, 15.572, 20.484], [5.196, 14.187, 20.484], [3.581, 5.872, 22.709], [6.003, 4.487, 22.709], [3.581, 8.644, 22.709], [6.003, 7.258, 22.709], [3.581, 11.415, 22.709], [6.003, 10.03, 22.709], [3.581, 14.186, 22.709], [6.003, 12.801, 22.709], [3.581, 3.101, 22.709], [6.003, 15.572, 22.709]]}, "structure_relaxed_by_DFT": {"cell_angstrom": [[4.845, 0.0, 0.0], [0.0, 13.857, 0.0], [0.0, 0.0, 28.209]], "elements": ["O", "O", "O", "O", "Ga", "P", "O", "O", "Ga", "P", "O", "O", "P", "Ga", "O", "O", "O", "O", "O", "O", "O", "O", "Ga", "P", "O", "O", "Ga", "P", "O", "O", "P", "Ga", "O", "O", "O", "O", "O", "O", "O", "O", "Ga", "P", "O", "O", "Ga", "P", "O", "O", "P", "Ga", "O", "O", "O", "O", "Re", "Re", "Re", "Re", "Re", "Re", "Re", "Re", "Re", "Re", "Re", "Re", "Re", "Re", "Re", "Re", "Re", "Re", "Re", "Re", "Re", "Re", "Re", "Re", "Re", "Re", "Re", "Re", "Re", "Re", "Re", "Re", "Re", "Re", "Re", "Re", "Re", "Re", "Re", "Re"], "positions_angstrom": [[3.423, 12.635, 5.5], [2.491, 5.379, 5.709], [3.351, 7.735, 6.13], [0.711, 1.066, 6.092], [3.597, 4.092, 6.609], [2.58, 11.627, 6.325], [2.189, 10.275, 5.687], [2.703, 2.506, 6.592], [4.74, 13.369, 6.599], [2.809, 6.449, 6.788], [3.576, 11.097, 7.419], [0.46, 3.511, 6.568], [1.225, 2.236, 6.932], [3.256, 9.304, 7.031], [1.346, 12.3, 6.93], [3.885, 5.675, 7.597], [1.622, 6.862, 7.692], [3.688, 13.845, 8.04], [1.105, 1.915, 8.437], [3.729, 8.66, 8.71], [0.649, 10.251, 9.437], [3.189, 3.619, 9.442], [1.326, 6.473, 9.5], [3.752, 13.405, 9.506], [3.016, 12.082, 9.761], [0.376, 4.962, 9.894], [2.193, 2.157, 9.899], [4.608, 9.086, 9.899], [0.376, 13.209, 9.904], [2.951, 6.023, 10.241], [3.768, 4.734, 10.37], [1.321, 11.699, 10.284], [3.161, 0.682, 10.356], [0.666, 7.927, 10.268], [3.801, 9.509, 11.124], [1.192, 2.39, 11.422], [3.697, 4.184, 11.801], [1.32, 11.11, 12.028], [3.259, 12.543, 12.735], [-0.271, 6.864, 12.567], [3.625, 8.698, 12.757], [1.19, 1.937, 12.877], [0.441, 0.611, 13.044], [2.09, 7.796, 12.405], [-1.104, 4.171, 13.664], [2.245, 11.482, 13.177], [2.648, 1.753, 13.407], [0.334, 8.693, 13.965], [0.947, 7.389, 13.292], [3.677, 0.14, 13.877], [0.541, 3.054, 13.741], [2.906, 10.188, 13.756], [1.411, 12.086, 14.336], [1.515, 6.412, 14.342], [2.886, 4.479, 16.095], [5.286, 3.072, 16.086], [2.761, 7.22, 16.141], [5.272, 5.842, 16.096], [2.814, 10.03, 16.144], [5.157, 8.679, 16.153], [2.774, 12.766, 16.052], [5.264, 11.419, 16.141], [2.772, 15.596, 16.095], [5.202, 14.187, 16.175], [3.603, 5.867, 18.211], [6.023, 4.484, 18.194], [3.591, 8.645, 18.225], [6.022, 7.256, 18.199], [3.597, 11.412, 18.207], [6.019, 10.019, 18.221], [3.61, 14.188, 18.191], [6.037, 12.791, 18.202], [3.619, 3.1, 18.171], [6.051, 15.586, 18.209], [2.812, 4.489, 20.482], [5.234, 3.103, 20.482], [2.812, 7.26, 20.482], [5.234, 5.875, 20.482], [2.812, 10.032, 20.482], [5.234, 8.646, 20.482], [2.812, 12.803, 20.482], [5.234, 11.417, 20.482], [2.812, 15.574, 20.482], [5.234, 14.189, 20.482], [3.619, 5.875, 22.707], [6.041, 4.489, 22.707], [3.619, 8.646, 22.707], [6.041, 7.26, 22.707], [3.619, 11.417, 22.707], [6.041, 10.032, 22.707], [3.619, 14.189, 22.707], [6.041, 12.803, 22.707], [3.619, 3.103, 22.707], [6.041, 15.574, 22.707]]}, "run_times": ["search of a film's placings with PET-MAD (94 atoms): 118 s on 16 vCPUs (AMD EPYC).", "r²SCAN+rVV10 relaxation of a slab, 6 runs (40 to 94 atoms): 44 to 838 s each on 16 vCPUs (AMD EPYC, Intel Xeon).", "r²SCAN+rVV10 levels of a slab (94 atoms): 98 s on 16 vCPUs (Intel Xeon)."]}